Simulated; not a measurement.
{"formula": "Mg3TiPd2", "space_group": "Fd-3m", "property": "relaxed structure and formation energy", "method": {"name": "r²SCAN", "program": "dft", "known_error": "On alloys and other crystals with few anions or none in our tests, it missed measured formation enthalpies by 0.05 eV per atom and volumes by 1.5% on average. Its competing phases and elements may have used any of our builds. Put on one zero, their energies agreed within 0.13 meV per atom in nine of ten, but about one magnetic run in fifty ended in another state."}, "notes": ["A learned potential took the relaxation's first steps, and DFT finished it. No distortion of lower symmetry was looked for, except any that an order of spins or orbitals brings, so the crystal may be unstable against one.", "The hull is built from a list of measured and predicted phases of these elements, in the same method. Most of those were relaxed by a learned potential and then loosely by DFT, which in a few left the potential's cell as it was.", "In our tests the cohesive energies of 22 transition metals missed by 0.4 eV per atom on average, and a compound carries its elements' errors in proportion.", "The states at the Fermi level are averaged over about 0.1 eV.", "The formation energy is relative to hcp Mg, ω-Ti (lower in r²SCAN than its usual form) and fcc Pd (ferromagnetic in r²SCAN, unlike the real metal; the moments lower that metal by about 10 meV per Pd atom).", "Our list of phases has no other structure of this formula, so none was compared."], "values": {"formation_energy_eV_per_atom": -0.501, "energy_above_hull_meV_per_atom": 12, "cohesive_energy_eV_per_atom": 3.5, "band_gap_eV": 0.0, "states_at_fermi_level_per_eV_per_atom": 0.54, "unenhanced_sommerfeld_coefficient_mJ_per_K2_per_mol_of_atoms": 1.27, "density_g_per_cm3": 5.15, "volume_Å3_per_atom": 17.94, "magnetic_order": "none", "dimensions_of_bonding": 3, "is_polar": false, "nearest_neighbours_Å": {"Ti–Pd": 2.62, "Mg–Pd": 2.79}, "neighbours": {"Mg": "4 Pd (2 at 2.79 and 2 at 3.02 Å), 2 Ti at 3.04 Å and 8 Mg (4 at 3.15 and 4 at 3.27 Å)", "Ti": "6 Pd at 2.62 Å and 6 Mg at 3.04 Å [icosahedron]", "Pd": "3 Ti at 2.62 Å, 6 Mg (3 at 2.79 and 3 at 3.02 Å) and 3 Pd at 2.95 Å [icosahedron]"}, "lowest_mixture_of_other_formulas": [{"formula": "Mg2Pd", "space_group": "Fd-3m", "share_of_atoms": 0.5, "formation_energy_eV_per_atom": -0.528, "structure_is_from": "the Materials Project"}, {"formula": "MgTiPd", "space_group": "P4/nmm", "share_of_atoms": 0.5, "formation_energy_eV_per_atom": -0.497, "structure_is_from": "our own calculations"}], "energy_above_that_mixture_meV_per_atom": 12}, "structure": {"origin_choice": 2, "cell": {"a": 11.988}, "sites": [["Mg", "48f", 0.4323, 0.125, 0.125], ["Ti", "16c", 0, 0, 0], ["Pd", "32e", 0.212, 0.212, 0.212]], "relaxed_in": "r²SCAN", "before_relaxation": {"source": "a guess, made by putting other elements into another crystal's structure, and relaxing or resizing it with learned potentials", "space_group": "Fd-3m", "origin_choice": 2, "cell": {"a": 11.995}, "sites": [["Mg", "48f", 0.4312, 0.125, 0.125], ["Ti", "16c", 0, 0, 0], ["Pd", "32e", 0.2124, 0.2124, 0.2124]]}}, "notes_on_the_results": {"notes": ["The relaxed crystal is itself among the listed phases, one built by analogy with a form of Mg₃TiNi₂.", "No lower state came from starting with parallel or opposed spins."]}, "run_times": {"relaxation_and_ground_state": ["The learned potential PET-MAD, first guess at the structure, which DFT may not use (24 atoms): 9 s on 4 vCPUs (AMD EPYC).", "r²SCAN single point, 4 runs (24 atoms): from 24 s (108 k-points, light settings) to 56 s (6×6×6 k-mesh) on 4 vCPUs (Intel Xeon), summing to 2.5 min.", "r²SCAN single point, 6 runs (spin-polarised, light settings): from 12 s (24 atoms, 5×5×5 k-mesh) to 1.9 min (48 atoms, 54 k-points) on 16 vCPUs (Intel Xeon), summing to 4.2 min.", "r²SCAN relaxation (24 atoms, 5×5×5 k-mesh, 4 steps): 13 s on 16 vCPUs (Intel Xeon).", "r²SCAN single point with band energies (24 atoms, 5×5×5 k-mesh, bands at 29 k-points): 20 s on 16 vCPUs (Intel Xeon).", "Together these used 86 vCPU-minutes."]}}